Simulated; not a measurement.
{"formula": "Al2TeS2", "space_group": "I4_1md", "property": "Raman spectrum", "method": {"name": "harmonic modes at Γ, from force constants by displacements in r²SCAN+rVV10, and Born charges and Raman tensors by perturbation theory in r²SCAN, with Placzek's formula for a powder's areas at 532 nm and 300 K, off resonance", "program": "The DFT code, with our own scripts for the modes, their symmetries and their areas", "known_error": "In our tests on 40 insulators, half of 110 measured Raman lines were met within 1.4%, and nine in ten within 7%; the line of largest area was the one that is measured strongest in 8 of 10 crystals (whose spectra we took from memory), and no efficiency was set against a measured one."}, "notes": ["Strongest means of largest area. Widths aren't calculated, and a narrow line may stand taller.", "Only a few kinds of bond are examined in naming a mode's motion, so it may also stretch others.", "Stability away from Γ wasn't calculated.", "The values leave out spin–orbit coupling.", "The remaining notes are on the crystal's structure and ground state.", "The gap in r²SCAN+rVV10 is typically 20 to 30% too narrow, by our tests."], "caution": "Some of these results are doubtful; see the notes after them.", "values": {"lines_allowed_by_symmetry": 18, "strongest_line_cm-1": 268, "strongest_line_percent_of_area": 34, "strongest_line_efficiency_1e-9_per_cm_per_sr": 1000, "total_efficiency_1e-9_per_cm_per_sr": 3000, "lines": [{"frequency_cm-1": 62, "symmetry": "E", "area_percent_of_strongest": "<1", "kinetic_energy_and_motion": "Te 84%"}, {"frequency_cm-1": 89, "symmetry": "B1", "area_percent_of_strongest": 17, "kinetic_energy_and_motion": "Te 89%"}, {"frequency_cm-1": 92, "symmetry": "E", "area_percent_of_strongest": 35, "kinetic_energy_and_motion": "Te 37%, Al 36%, S 27%"}, {"frequency_cm-1": 93, "symmetry": "B2", "area_percent_of_strongest": 4, "kinetic_energy_and_motion": "S 54%, Al 46%"}, {"frequency_cm-1": 146, "symmetry": "E", "area_percent_of_strongest": 14, "kinetic_energy_and_motion": "S 69%, Al 30%"}, {"frequency_cm-1": 149, "symmetry": "A1", "area_percent_of_strongest": 81, "kinetic_energy_and_motion": "Te 42%, S 31%, Al 27%"}, {"frequency_cm-1": 244, "symmetry": "B1", "area_percent_of_strongest": 1, "kinetic_energy_and_motion": "S 76%, Al 20%"}, {"frequency_cm-1": 244, "symmetry": "E", "area_percent_of_strongest": 26, "kinetic_energy_and_motion": "S 52%, Te 24%, Al 23%"}, {"frequency_cm-1": 268, "symmetry": "A1", "area_percent_of_strongest": 100, "kinetic_energy_and_motion": "S 68%, Al 27%"}, {"frequency_cm-1": 319, "symmetry": "B1", "area_percent_of_strongest": "<1", "kinetic_energy_and_motion": "S 49%, Al 45%"}, {"frequency_cm-1": 336, "symmetry": "B2", "area_percent_of_strongest": 9, "kinetic_energy_and_motion": "Al 54%, S 46%; stretches Al–S"}, {"frequency_cm-1": 359, "symmetry": "E", "area_percent_of_strongest": "<1", "kinetic_energy_and_motion": "Al 64%, S 34%; stretches Al–S"}, {"frequency_cm-1": 406, "symmetry": "E", "area_percent_of_strongest": 2, "kinetic_energy_and_motion": "S 53%, Al 46%; stretches Al–S"}, {"frequency_cm-1": 406, "symmetry": "A1", "area_percent_of_strongest": "<1", "kinetic_energy_and_motion": "S 54%, Al 46%; stretches Al–S"}, {"frequency_cm-1": 438, "symmetry": "E", "area_percent_of_strongest": 3, "kinetic_energy_and_motion": "Al 70%, S 30%; stretches Al–S"}, {"frequency_cm-1": 444, "symmetry": "B1", "area_percent_of_strongest": 2, "kinetic_energy_and_motion": "Al 80%, S 20%; stretches Al–S"}, {"frequency_cm-1": 447, "symmetry": "B1", "area_percent_of_strongest": "<1", "kinetic_energy_and_motion": "S 51%, Al 47%; stretches Al–S"}, {"frequency_cm-1": 483, "symmetry": "A1", "area_percent_of_strongest": "<1", "kinetic_energy_and_motion": "Al 78%, S 21%; stretches Al–S"}], "optical_modes_by_where_symmetry_allows_them": {"Raman": "5B1 + 2B2", "Raman and infrared": "4A1 + 7E", "neither Raman nor infrared": "2A2"}, "mean_electronic_permittivity": 5.2}, "structure": {"cell": {"a": 7.061, "c": 10.098}, "sites": [["Al", "8b", 0, 0.2178, 0], ["Te", "4a", 0, 0, 0.5903], ["S", "8b", 0, 0.2592, 0.2234]], "relaxed_in": "r²SCAN+rVV10", "starting_structure": "a calculated one, made by putting other elements into a structure from the Materials Project or the Crystallography Open Database and relaxing it with the learned potential PET-OMat"}, "ground_state": {"method": "r²SCAN+rVV10", "program": "dft", "energy_above_hull_meV_per_atom": 0, "magnetic_order": "none"}, "notes_on_the_results": {"notes": ["The line at 149 cm⁻¹ is 81% as strong as the strongest, so a small error could make them change places.", "In the vibration at 268 cm⁻¹, with the largest move of an atom taken as 0.1 Å, the first-order changes of length include +0.02 to +0.05 Å for Al–S (2.27 to 2.31 Å long, and changing most at 2.27) and +0.06 Å for Al–Te (2.56 Å long).", "Polar modes are given at their transverse frequencies, with only the Raman area that is scattered within about 15 cm⁻¹ of those. Their longitudinal and oblique waves scatter at other frequencies, up to 503 cm⁻¹, and are left out of the lines, the total and the shares."]}, "run_times": {"this_property": ["r²SCAN+rVV10 finite-difference Γ-point phonons with their ground state (10 atoms, 75 k-points): 39 s on 16 vCPUs (AMD EPYC).", "r²SCAN DFPT permittivity and Born charges with their ground state (10 atoms, 75 k-points, further k-points of its own for the field's response): 16 s on 16 vCPUs (AMD EPYC).", "r²SCAN DFPT Raman tensors and χ⁽²⁾ with their ground state (10 atoms, 3×3×3 k-mesh, 5×5×5 k-mesh for the density and further k-points of its own for the field's response): 63 s on 16 vCPUs (AMD EPYC).", "Together these used 31 vCPU-minutes."]}}